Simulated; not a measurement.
{"formula": "MgCd3Te4", "space_group": "I-42m", "property": "point defect", "of": {"defect": "Al on Mg's site"}, "method": {"name": "HSE06 supercell at one k-point, with the atoms held where r²SCAN+rVV10 left them after a search in PBEsol, and corrected for its size", "program": "VASP 6.6.1, with our DFT code for the band gap and the permittivities, and pydefect 0.10.1 for the correction", "known_error": "Twenty donors' levels were 0.13 eV from measured ones on average, but the eight deeper than 0.1 eV were 0.3 off and the worst 1.2."}, "notes": ["Charges from +1 to −1 were calculated, in a supercell of 48 atoms whose images lie 12.2 Å apart. There, at one mean-value k-point, away from Γ, VASP relaxed ten defect structures with PBEsol, and then, with r²SCAN+rVV10, the best at each charge that the defect held. A relaxation stops, often at its first step in the second functional, once it is predicted to gain under 4 meV more in the first or 8 meV in the second, and that gain is counted. One that runs out of steps may have up to 50 meV left. The size correction (after Kumagai and Oba) uses a static permittivity of 9.5.", "Only the nearest neighbours are listed, so longer bonds may be left out.", "A shallow level's depth isn't the hybrid's own, since the model takes its mass and permittivity from the study in r²SCAN.", "The remaining notes are on the crystal's structure and ground state.", "The gap in r²SCAN+rVV10 is typically 20 to 30% too narrow, by our tests.", "With spin–orbit coupling a gap in r²SCAN+rVV10 is usually too narrow, so it needn't be nearer the real one than the gap without."], "structure": {"cell": {"a": 6.497, "c": 12.993}, "sites": [["Mg", "2a", 0, 0, 0], ["Cd", "2b", 0, 0, 0.5], ["Cd", "4d", 0, 0.5, 0.25], ["Te", "8i", 0.2472, 0.2472, 0.1237]], "relaxed_in": "r²SCAN+rVV10", "starting_structure": "a calculated one from the Alexandria database"}, "values": {"host_band_gap_eV": 2.01, "stable_charges": [1, 0], "transition_levels": [{"charges": "+1/0", "above_valence_band_eV": 1.99, "below_conduction_band_eV": 0.02, "kind": "shallow donor"}]}, "ground_state": {"method": "r²SCAN+rVV10", "program": "our DFT code", "energy_above_hull_meV_per_atom": 2, "magnetic_order": "none"}, "notes_on_the_results": {"notes": ["VASP then ran HSE06 on two of the defect's structures and on the perfect cell, with the atoms held. Those are the states that were stable in r²SCAN or might become so, and the hybrid hasn't tested any other charge. The valence-band top is the perfect cell's highest level, moved by r²SCAN's step from its k-point to the true top, and the gap of 2.0 eV is HSE06's by our DFT code. These values leave out spin–orbit coupling, which narrows the ground state's gap by 0.26 eV.", "As the Fermi level rises through the gap, the defect's charge goes from +1 to 0. (+1/0) is shallow: no deeper state of its electron was found, and a hydrogen-like model with a calculated band mass of 0.14 free-electron masses binds it by roughly 0.021 eV. No negative state was found to be stable in the gap.", "Counting from the valence-band top, the study from r²SCAN+rVV10's energies, in the same gap, has (+1/0) shallow, about 0.021 eV from the conduction-band bottom by a hydrogen-like model.", "At a charge of +1, it has 4 Te at 2.65 Å, where Mg had 4 Te at 2.78 Å.", "At a charge of −1 the extra electrons spread widely from each of the search's usual starting structures that settled in PBEsol, whose conduction band lies too low. So four distorted starting structures were relaxed again at a k-point where that band lies 0.50 eV higher. The lowest structure that kept those electrons localised was relaxed in r²SCAN+rVV10 at the usual k-point, and kept them there too."]}, "run_times": {"this_property": ["Our DFT code, r²SCAN single point, 2 runs (8 atoms): 9 s (32 k-points) and 12 s (147 k-points) on 4 vCPUs (AMD EPYC).", "Our DFT code, r²SCAN single point with band energies, 3 runs (8 atoms): from 8 s (32 k-points, bands at 10 k-points) to 14 s (32 k-points, bands at 39 k-points) on 4 vCPUs (AMD EPYC), summing to 33 s.", "Our DFT code, HSE06 single point with band energies (8 atoms, 32 k-points, bands at 1 k-point): 45 s on 16 vCPUs (AMD EPYC).", "Our DFT code, r²SCAN DFPT Γ-point phonons, permittivity and Born charges with their ground state (8 atoms, 75 k-points, 7×7×7 k-mesh for the density and further k-points of its own for the field's response): 57 s on 16 vCPUs (AMD EPYC).", "pydefect, finite-size charge corrections, 12 runs: 2 to 3 s each on 4 vCPUs, summing to 27 s.", "Its runs, timed or not, include those on the perfect crystal, and the semilocal search for the defect's structures."]}}